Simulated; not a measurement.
{"molecule": "Fe(dmbd)(CO)2", "what": "How dicarbonyl(2,3-dimethylbutadiene)iron ionises, takes up an electron and breaks into ions, in the gas", "formula": "C8H10FeO2", "ligands": {"dmbd": "2,3-dimethylbutadiene", "CO": "carbonyl"}, "about": "Each species is calculated as one molecule in vacuum, in its lowest form found. Molecules are chosen to fill series, and some have never been made.", "series": ["The ions of Fe(CO)2L (L neutral), in the gas", "The ions of Fe(dmbd)(CO)ₙ, in the gas", "Ions by the loss of L from Fe(CO)2L (L neutral), in the gas", "Ions by the loss of dmbd from Fe(dmbd)(CO)ₙ, in the gas", "Ions by the loss of CO from Fe(CO)2L (L neutral), in the gas"], "method": {"program": "PySCF 2.15.1, with density fitting. Our own code converges most of its orbitals, by direct minimisation, moves the atoms, and does some of its sums in a faster order.", "structures": "Relaxed in ωB97X-D3(BJ) and def2-TZVP (def2-SVP on C and H past 12 atoms), with core potentials beyond Kr, and with diffuse s and p functions for an anion. Differences of its forces gave the harmonic vibrations. Hirshfeld's charges and spins rest on spherical, spin-restricted Hartree–Fock atoms in their ground configurations, with fractional fillings.", "search": "A neutral's shapes, conformers and spins were searched with the learned potential OrbMol-v2, and then with DFT. Each ion was relaxed in its likely spins, first in def2-SVP, from the neutral's structure, from forms that the potential proposed and, with up to 8 atoms, from stretched and bent ones. It's the lowest form that any start reached, even if its bonds changed. Other isomers weren't searched for, and may lie lower.", "energies": "Differences of single points on those structures, with all electrons and scalar relativity (X2C), in x2c-TZVPPall with diffuse s, p and d functions (on H, x2c-TZVPall with a diffuse s). Each electronic state is the lowest found in ωB97X-D3(BJ), and the other methods start from it. Open shells are unrestricted, and so is a singlet where that was found to lower it. The main method is ωB97M-V, whose VV10 term is added after convergence, and B2GP-PLYP is a double hybrid. Each species has the spin that is lowest in ωB97M-V, unless all three other functionals put another lower. PBE0, and r²SCAN more so, tend to spread a hole or an extra electron too widely, which makes such ions too stable. An anion counts only if it holds its electron, in ωB97M-V and at its own structure, since the energy of one that doesn't depends on the basis.", "shared_terms": "Every method's value includes the same spin–orbit shift, from two-component X2C with Boettger's screening, in a split-valence basis, with 30% exact and 70% non-collinear Slater exchange, whose spin part is scaled where a transition metal's spin would otherwise change. In tests that scaling itself lowered a state by up to 0.14 eV (2% of an ionisation energy), and which states had it isn't recorded. The shift can also miss much of a degenerate level's lowering, which matters most in small radicals of heavy metals. Adiabatic values and thresholds are for 0 K, with the same unscaled zero-point energies. Vertical ones have none. An affinity is positive where the anion lies below the neutral.", "neutrals_whose_search_was_refined_in_PBE0-D3(BJ)_in_dft": ["Fe(dmbd)(CO)2", "Fe(CO)2", "dmbd", "CO"]}, "checks_against_measurements": ["On 24 measured vertical ionisation energies of transition metals' compounds (d⁰ and d¹⁰ halides and oxides, metallocenes and two carbonyls), ωB97M-V is off by a mean of 0.22 eV (2.3%), which passes the limit of 5% that was set beforehand, as do its trends. It had no case like this one, so this counts as unchecked.", "On 23 measured adiabatic ionisation energies of transition metals' compounds (small oxides, carbonyls, Cp compounds and three monofluorides), ωB97M-V is off by a mean of 0.22 eV (2.9%), which passes the limit of 5% that was set beforehand, as do its trends. It had no case like this one, so this counts as unchecked.", "On 36 measured adiabatic electron affinities of transition metals' compounds (mostly oxides and carbonyls, with only two halides), ωB97M-V is off by a mean of 0.20 eV (9.8%), which passes the limit of 12% that was set beforehand, as do its trends. It had no case like this one, so this counts as unchecked.", "On 14 measured vertical detachment energies (two thirds of them of metal halides' closed-shell anions), ωB97M-V is off by a mean of 0.13 eV (2.7%), but that is too few to judge. It gave no value for 1 more. Its mean signed error is -2.0%, and its largest is 0.22 eV. Its differences between related molecules are 17% off, and 5 of the 5 that are clearly not zero have the right sign. The other methods' mean errors are PBE0-D3(BJ) 11.1% on 14, r²SCAN-D4 15.0% on 14, B2GP-PLYP-D3(BJ) 5.4% on 14, CCSD(T) 1.2% on 14.", "On 16 measured thresholds of dissociative ionisation (of halomethanes, three hydrides and three carbonyls), ωB97M-V is off by a mean of 0.25 eV (2.1%), which passes the limit of 3% that was set beforehand, as do its trends. It had no case like this one, so this counts as unchecked.", "Vertical affinities and the other thresholds have no check of their own."], "check_of_the_search": "120 of these molecules, of up to 25 atoms, were drawn at random and calculated again from other starts, with twice the search. Of 63 main-group ones, 59 kept their ionisation energies and adiabatic affinity within 0.05 eV (about 0.5% of an ionisation energy), and in 1 a value changed by over 0.2 eV or only one search found the ion. Of 57 with a transition metal, 54 kept their ionisation energies and adiabatic affinity within 0.05 eV (about 0.5% of an ionisation energy), and in none a value changed by over 0.2 eV or only one search found the ion.", "check_in_a_second_code": "Psi4 1.11 repeated ωB97M-V's single points for 56 small molecules drawn at random, from its own first guess and with no search for the electronic state. Of 99 adiabatic ionisation energies and affinities, 88 agree within 0.02 eV (about 0.2% of an ionisation energy, or 1% of an affinity), and 9 differ by over 0.1 eV. In 8 of those Psi4's total energies are the higher, as they would be if it stopped in a higher state. The median difference is 0.3 meV. ", "doubts": ["Some of these results are doubtful; see the notes after them."], "ionisation": {"vertical_ionisation_energy": {"eV": {"ωB97M-V": 7.2, "PBE0-D3(BJ)": 7.29, "r²SCAN-D4": 7.58, "B2GP-PLYP-D3(BJ)": 7.5}, "agreement": "They agree on its sign, and span 0.38 eV (5% of ωB97M-V's).", "of_which_eV": {"spin–orbit": 0.0}}, "adiabatic_ionisation_energy": {"eV": {"ωB97M-V": 6.45, "PBE0-D3(BJ)": 6.53, "r²SCAN-D4": 6.67, "B2GP-PLYP-D3(BJ)": 6.11}, "agreement": "They agree on its sign, and span 0.56 eV (9% of ωB97M-V's).", "of_which_eV": {"zero-point": 0.1, "spin–orbit": 0.0}}, "the_ion's_relaxation_from_the_neutral's_structure_in_ωB97M-V_eV": -0.85, "the_orbital_that_is_emptied_in_ωB97M-V": {"percent_on": {"Fe 3d": 84, "C 2p": 9, "O 2p": 5}, "rms_radius_Å": 1.2, "without_that_electron_it_is_a": "quartet"}}, "attachment": {"vertical_electron_affinity": {"eV": {"ωB97M-V": 1.01, "PBE0-D3(BJ)": 1.11, "r²SCAN-D4": 1.4, "B2GP-PLYP-D3(BJ)": 0.8}, "agreement": "They agree on its sign, and span 0.60 eV (59% of ωB97M-V's).", "of_which_eV": {"spin–orbit": 0.0}}, "adiabatic_electron_affinity": {"eV": {"ωB97M-V": 1.43, "PBE0-D3(BJ)": 1.59, "r²SCAN-D4": 1.92, "B2GP-PLYP-D3(BJ)": 1.96}, "agreement": "They agree on its sign, and span 0.53 eV (37% of ωB97M-V's).", "of_which_eV": {"zero-point": 0.04, "spin–orbit": 0.0}}, "anion's_vertical_detachment_energy": {"eV": {"ωB97M-V": 1.87, "PBE0-D3(BJ)": 1.91, "r²SCAN-D4": 2.1, "B2GP-PLYP-D3(BJ)": 2.15}, "agreement": "They agree on its sign, and span 0.28 eV (15% of ωB97M-V's).", "of_which_eV": {"spin–orbit": 0.0}}, "the_ion's_relaxation_from_the_neutral's_structure_in_ωB97M-V_eV": -0.38, "the_extra_electron's_orbital_in_the_relaxed_anion_in_ωB97M-V": {"percent_on": {"Fe 3d": 47, "C 2p": 33, "O 2p": 16}, "rms_radius_Å": 1.7, "without_that_electron_it_is_a": "triplet"}}, "breaking": {"a_threshold_is": "The least energy that an electron has to bring, for two parts at rest in their lowest forms. An ion can appear later than that, since no barrier or rate of breaking is calculated, and attachment happens only at the molecule's resonances, which aren't calculated either. A negative threshold means that the step gives out energy. To break a bond into neutrals or an ion pair, an electron usually has to excite the molecule first, which can take several eV more than the energy given. Only the breaks that are listed were calculated, and another, such as one within a ligand or the loss of H2 or HX, may need less.", "breaks": [{"parts": [{"species": "Fe(CO)2", "name": "dicarbonyliron", "spins": {"Fe(CO)2": "triplet", "Fe(CO)2⁺": "quartet", "Fe(CO)2⁻": "doublet"}, "in_ωB97M-V_eV": {"adiabatic ionisation energy": 6.28, "adiabatic electron affinity": 0.87}}, {"species": "dmbd", "name": "2,3-dimethyl-1,3-butadiene", "spins": {"dmbd": "singlet", "dmbd⁺": "doublet"}, "in_ωB97M-V_eV": {"adiabatic ionisation energy": 8.38}, "notes": ["No form of dmbd⁻ was found that holds its electron and lies less than 1 eV above dmbd, in ωB97X-D3(BJ) and without zero-point energy."]}], "thresholds": [{"bond dissociation energy at 0 K": "Fe(dmbd)(CO)2 → Fe(CO)2 + dmbd", "eV": {"ωB97M-V": 1.96, "PBE0-D3(BJ)": 2.06, "r²SCAN-D4": 2.67, "B2GP-PLYP-D3(BJ)": 1.55}, "agreement": "They agree on its sign, and span 1.12 eV (57% of ωB97M-V's).", "of_which_eV": {"zero-point": -0.05, "spin–orbit": 0.0}}, {"dissociative ionisation": "e⁻ + Fe(dmbd)(CO)2 → Fe(CO)2⁺ + dmbd + 2 e⁻", "eV": {"ωB97M-V": 8.24, "PBE0-D3(BJ)": 8.47, "r²SCAN-D4": 9.31, "B2GP-PLYP-D3(BJ)": 8.37}, "agreement": "They agree on its sign, and span 1.07 eV (13% of ωB97M-V's).", "of_which_eV": {"zero-point": -0.05, "spin–orbit": 0.0}, "dissociation_energy_of_Fe(dmbd)(CO)2⁺_into_these_in_ωB97M-V_eV": 1.8}, {"dissociative ionisation": "e⁻ + Fe(dmbd)(CO)2 → Fe(CO)2 + dmbd⁺ + 2 e⁻", "eV": {"ωB97M-V": 10.34, "PBE0-D3(BJ)": 10.31, "r²SCAN-D4": 10.83, "B2GP-PLYP-D3(BJ)": 9.99}, "agreement": "They agree on its sign, and span 0.84 eV (8% of ωB97M-V's).", "of_which_eV": {"zero-point": -0.11, "spin–orbit": 0.0}, "dissociation_energy_of_Fe(dmbd)(CO)2⁺_into_these_in_ωB97M-V_eV": 3.89}, {"dissociative attachment": "e⁻ + Fe(dmbd)(CO)2 → Fe(CO)2⁻ + dmbd", "eV": {"ωB97M-V": 1.09, "PBE0-D3(BJ)": 1.03, "r²SCAN-D4": 1.45, "B2GP-PLYP-D3(BJ)": 1.39}, "agreement": "They agree on its sign, and span 0.42 eV (39% of ωB97M-V's).", "of_which_eV": {"zero-point": -0.07, "spin–orbit": 0.0}, "dissociation_energy_of_Fe(dmbd)(CO)2⁻_into_these_in_ωB97M-V_eV": 2.52}, {"ion pair": "e⁻ + Fe(dmbd)(CO)2 → Fe(CO)2⁻ + dmbd⁺ + e⁻", "eV": {"ωB97M-V": 9.47, "PBE0-D3(BJ)": 9.28, "r²SCAN-D4": 9.61, "B2GP-PLYP-D3(BJ)": 9.83}, "agreement": "They agree on its sign, and span 0.55 eV (6% of ωB97M-V's).", "of_which_eV": {"zero-point": -0.12, "spin–orbit": 0.0}}]}, {"parts": [{"species": "Fe(dmbd)(CO)", "name": "carbonyl(2,3-dimethylbutadiene)iron", "spins": {"Fe(dmbd)(CO)": "triplet", "Fe(dmbd)(CO)⁺": "quartet", "Fe(dmbd)(CO)⁻": "quartet"}, "in_ωB97M-V_eV": {"adiabatic ionisation energy": 6.08, "adiabatic electron affinity": 0.8}}, {"species": "CO", "name": "carbon monoxide", "spins": {"CO": "singlet", "CO⁺": "doublet"}, "in_ωB97M-V_eV": {"adiabatic ionisation energy": 14.21}, "notes": ["No form of CO⁻ was found that holds its electron and lies less than 1 eV above CO, in ωB97X-D3(BJ) and without zero-point energy."]}], "thresholds": [{"bond dissociation energy at 0 K": "Fe(dmbd)(CO)2 → Fe(dmbd)(CO) + CO", "eV": {"ωB97M-V": 1.15, "PBE0-D3(BJ)": 1.29, "r²SCAN-D4": 1.65, "B2GP-PLYP-D3(BJ)": 1.19}, "agreement": "They agree on its sign, and span 0.50 eV (43% of ωB97M-V's).", "of_which_eV": {"zero-point": -0.1, "spin–orbit": 0.0}}, {"dissociative ionisation": "e⁻ + Fe(dmbd)(CO)2 → Fe(dmbd)(CO)⁺ + CO + 2 e⁻", "eV": {"ωB97M-V": 7.23, "PBE0-D3(BJ)": 7.51, "r²SCAN-D4": 8.23, "B2GP-PLYP-D3(BJ)": 7.4}, "agreement": "They agree on its sign, and span 1.00 eV (14% of ωB97M-V's).", "of_which_eV": {"zero-point": -0.1, "spin–orbit": 0.0}, "dissociation_energy_of_Fe(dmbd)(CO)2⁺_into_these_in_ωB97M-V_eV": 0.78}, {"dissociative ionisation": "e⁻ + Fe(dmbd)(CO)2 → Fe(dmbd)(CO) + CO⁺ + 2 e⁻", "eV": {"ωB97M-V": 15.36, "PBE0-D3(BJ)": 15.26, "r²SCAN-D4": 15.48, "B2GP-PLYP-D3(BJ)": 15.21}, "agreement": "They agree on its sign, and span 0.27 eV (2% of ωB97M-V's).", "of_which_eV": {"zero-point": -0.09, "spin–orbit": 0.0}, "dissociation_energy_of_Fe(dmbd)(CO)2⁺_into_these_in_ωB97M-V_eV": 8.92}, {"dissociative attachment": "e⁻ + Fe(dmbd)(CO)2 → Fe(dmbd)(CO)⁻ + CO", "eV": {"ωB97M-V": 0.35, "PBE0-D3(BJ)": 0.38, "r²SCAN-D4": 0.64, "B2GP-PLYP-D3(BJ)": 1.04}, "agreement": "They agree on its sign, and span 0.69 eV (197% of ωB97M-V's).", "of_which_eV": {"zero-point": -0.18, "spin–orbit": 0.0}, "dissociation_energy_of_Fe(dmbd)(CO)2⁻_into_these_in_ωB97M-V_eV": 1.77}, {"ion pair": "e⁻ + Fe(dmbd)(CO)2 → Fe(dmbd)(CO)⁻ + CO⁺ + e⁻", "eV": {"ωB97M-V": 14.56, "PBE0-D3(BJ)": 14.35, "r²SCAN-D4": 14.47, "B2GP-PLYP-D3(BJ)": 15.06}, "agreement": "They agree on its sign, and span 0.71 eV (5% of ωB97M-V's).", "of_which_eV": {"zero-point": -0.18, "spin–orbit": 0.0}}]}], "notes": ["In ωB97M-V the lowest dissociative ionisation here is e⁻ + Fe(dmbd)(CO)2 → Fe(dmbd)(CO)⁺ + CO + 2 e⁻, at 7.23 eV. It's the lowest in the other methods too.", "In ωB97M-V the lowest dissociative attachment here is e⁻ + Fe(dmbd)(CO)2 → Fe(dmbd)(CO)⁻ + CO, at 0.35 eV. It's the lowest in the other methods too."]}, "structures": [{"species": "Fe(dmbd)(CO)2", "spin": "triplet", "⟨S²⟩_in_ωB97M-V": 2.11, "spins_relaxed": ["singlet", "triplet"], "electronic_energies_of_other_low_spins_over_this_one_eV": {"singlet": {"ωB97M-V": 0.09, "PBE0-D3(BJ)": 0.14, "r²SCAN-D4": -0.12, "B2GP-PLYP-D3(BJ)": -0.96}}, "in_ωB97X-D3(BJ)": {"parts": [{"part": "Fe", "count": 1, "Hirshfeld_charge_e": 0.07, "Hirshfeld_spin": 2.0}, {"part": "dmbd", "count": 1, "distances_Å": {"Fe–C": [2.078, 2.078, 2.114, 2.114]}, "Hirshfeld_charge_e": -0.07, "Hirshfeld_spin": -0.1}, {"part": "CO", "count": 1, "distances_Å": {"Fe–C": 1.839}, "Hirshfeld_charge_e": 0.0, "Hirshfeld_spin": 0.06}, {"part": "CO", "count": 1, "distances_Å": {"Fe–C": 1.881}, "Hirshfeld_charge_e": 0.0, "Hirshfeld_spin": 0.04}], "angles_degrees": {"C–Fe–C": [116], "C–Fe–dmbd": [114, 130]}, "zero_point_energy_eV": 4.36, "atoms_Å": "Fe 0.000 0.000 0.000; C 0.513 0.124 -2.047; C -0.562 -0.772 -1.845; C -0.439 -2.214 -2.286; C -1.727 -0.313 -1.112; C -2.853 -1.262 -0.766; C -1.746 1.014 -0.624; H 1.437 -0.279 -2.473; H 0.346 1.185 -2.247; H 0.614 -2.463 -2.486; H -0.825 -2.931 -1.549; H -1.000 -2.367 -3.223; H -3.529 -1.370 -1.630; H -3.445 -0.863 0.070; H -2.507 -2.268 -0.490; H -1.321 1.842 -1.197; H -2.563 1.298 0.046; C 1.012 1.320 0.784; O 1.631 2.160 1.245; C -0.067 -1.640 0.920; O -0.180 -2.673 1.391"}}, {"species": "Fe(dmbd)(CO)2⁺", "spin": "doublet", "⟨S²⟩_in_ωB97M-V": 0.77, "spins_relaxed": ["doublet", "quartet"], "electronic_energies_of_other_low_spins_over_this_one_eV": {"quartet": {"ωB97M-V": 0.09, "PBE0-D3(BJ)": 0.2, "r²SCAN-D4": 0.6, "B2GP-PLYP-D3(BJ)": 0.47}}, "starts_relaxed": {"by the learned potential": 44, "by DFT": 4}, "in_ωB97X-D3(BJ)": {"parts": [{"part": "Fe", "count": 1, "Hirshfeld_charge_e": 0.16, "Hirshfeld_spin": 1.1}, {"part": "dmbd", "count": 1, "distances_Å": {"Fe–C": [2.169, 2.17, 2.201, 2.205]}, "Hirshfeld_charge_e": 0.57, "Hirshfeld_spin": -0.04}, {"part": "CO", "count": 2, "distances_Å": {"Fe–C": 1.856}, "Hirshfeld_charge_e": 0.13, "Hirshfeld_spin": -0.03}], "angles_degrees": {"C–Fe–C": [94], "C–Fe–dmbd": [133]}, "zero_point_energy_eV": 4.46, "atoms_Å": "Fe 0.000 0.000 0.000; C 0.478 0.468 -2.101; C -0.395 -0.600 -2.048; C 0.016 -1.945 -2.594; C -1.665 -0.495 -1.298; C -2.503 -1.735 -1.111; C -1.995 0.673 -0.640; H 1.463 0.332 -2.555; H 0.171 1.509 -1.946; H 1.018 -1.900 -3.038; H 0.006 -2.730 -1.825; H -0.693 -2.251 -3.380; H -2.899 -2.058 -2.087; H -3.354 -1.538 -0.446; H -1.923 -2.575 -0.702; H -1.586 1.655 -0.907; H -2.877 0.693 0.006; C 1.812 -0.042 0.398; O 2.921 -0.045 0.613; C -0.528 0.146 1.772; O -0.873 0.254 2.843"}}, {"species": "Fe(dmbd)(CO)2⁻", "spin": "doublet", "⟨S²⟩_in_ωB97M-V": 0.84, "spins_relaxed": ["doublet", "quartet"], "starts_relaxed": {"by the learned potential": 26, "by DFT": 3}, "in_ωB97X-D3(BJ)": {"parts": [{"part": "Fe", "count": 1, "Hirshfeld_charge_e": -0.03, "Hirshfeld_spin": 1.25}, {"part": "dmbd", "count": 1, "distances_Å": {"Fe–C": [2.043, 2.043, 2.113, 2.115]}, "Hirshfeld_charge_e": -0.5, "Hirshfeld_spin": -0.04}, {"part": "CO", "count": 1, "distances_Å": {"Fe–C": 1.748}, "Hirshfeld_charge_e": -0.24, "Hirshfeld_spin": -0.1}, {"part": "CO", "count": 1, "distances_Å": {"Fe–C": 1.769}, "Hirshfeld_charge_e": -0.24, "Hirshfeld_spin": -0.11}], "angles_degrees": {"C–Fe–C": [98], "C–Fe–dmbd": [123, 139]}, "zero_point_energy_eV": 4.323, "atoms_Å": "Fe 0.000 0.000 0.000; C 0.527 0.167 -2.040; C -0.566 -0.734 -1.821; C -0.453 -2.180 -2.257; C -1.709 -0.259 -1.089; C -2.849 -1.184 -0.720; C -1.703 1.093 -0.614; H 1.440 -0.255 -2.478; H 0.349 1.214 -2.304; H 0.605 -2.439 -2.418; H -0.856 -2.884 -1.514; H -0.988 -2.351 -3.210; H -3.571 -1.279 -1.553; H -3.394 -0.777 0.146; H -2.511 -2.196 -0.451; H -1.317 1.907 -1.238; H -2.520 1.391 0.052; C 1.033 1.027 0.967; O 1.724 1.681 1.643; C 0.049 -1.435 1.034; O 0.067 -2.393 1.705"}}], "notes_on_the_results": {"doubts": ["The methods disagree on the spin of Fe(dmbd)(CO)2: the singlet is lower in r²SCAN-D4 and B2GP-PLYP-D3(BJ), by up to 0.96 eV. The relaxed Fe(dmbd)(CO)2 is taken as the triplet in every method.", "In the reference determinant of B2GP-PLYP-D3(BJ), Fe(dmbd)(CO)2 is a mixture of spins (⟨S²⟩ is 2.72, against 2.00 for a pure triplet), which makes B2GP-PLYP-D3(BJ) less sure.", "The quartet of Fe(dmbd)(CO)2⁺ lies too close to its doublet to be sure of its spin.", "In the reference determinant of B2GP-PLYP-D3(BJ), Fe(dmbd)(CO)2⁻ is a mixture of spins (⟨S²⟩ is 1.79, against 0.75 for a pure doublet), which makes B2GP-PLYP-D3(BJ) less sure.", "In the reference determinant of B2GP-PLYP-D3(BJ), Fe(CO)2 is a mixture of spins (⟨S²⟩ is 2.42, against 2.00 for a pure triplet), which makes B2GP-PLYP-D3(BJ) less sure.", "The methods disagree on the spin of Fe(CO)2⁻: the quartet is lower in r²SCAN-D4, by up to 0.31 eV. The relaxed Fe(CO)2⁻ is taken as the doublet in every method.", "In ωB97M-V, Fe(CO)2⁻ is a mixture of spins (⟨S²⟩ is 2.08, against 0.75 for a pure doublet), and no energy is corrected for that.", "In ωB97M-V, Fe(dmbd)(CO) is a mixture of spins (⟨S²⟩ is 2.20, against 2.00 for a pure triplet), and no energy is corrected for that.", "The methods disagree on the spin of Fe(dmbd)(CO)⁻: the doublet is lower in B2GP-PLYP-D3(BJ), by up to 0.09 eV. The relaxed Fe(dmbd)(CO)⁻ is taken as the quartet in every method.", "In the reference determinant of B2GP-PLYP-D3(BJ), Fe(dmbd)(CO)⁻ is a mixture of spins (⟨S²⟩ is 4.44, against 3.75 for a pure quartet), which makes B2GP-PLYP-D3(BJ) less sure.", "In the reference determinant of B2GP-PLYP-D3(BJ), Fe(dmbd)(CO)2⁺ at the neutral's structure is a mixture of spins (⟨S²⟩ is 4.18, against 3.75 for a pure quartet), which makes B2GP-PLYP-D3(BJ) less sure.", "In ωB97M-V, Fe(dmbd)(CO)2⁻ at the neutral's structure is a mixture of spins (⟨S²⟩ is 0.94, against 0.75 for a pure doublet), and no energy is corrected for that.", "In the reference determinant of B2GP-PLYP-D3(BJ), Fe(dmbd)(CO)2 at the anion's structure is a mixture of spins (⟨S²⟩ is 2.60, against 2.00 for a pure triplet), which makes B2GP-PLYP-D3(BJ) less sure."]}, "run_times": ["ωB97X-D3(BJ) relaxations of a neutral species, with its vibrations, and its single points in four functionals and with spin–orbit coupling, and its ions at that structure, its Hartree–Fock orbitals and its dipole in small fields, in PySCF (21 atoms): 2,699 s on 16 vCPUs (AMD EPYC).", "search over the ions' shapes, conformers and spins, with the learned potential OrbMol-v2, 4 runs (5 to 21 atoms): 21 to 214 s each on 4 vCPUs (AMD EPYC).", "ωB97X-D3(BJ) relaxations of a cation, with its vibrations, and its single points in four functionals and with spin–orbit coupling, in PySCF (21 atoms): 2,611 s on 16 vCPUs (AMD EPYC).", "ωB97X-D3(BJ) relaxations of an anion, with its vibrations, and its single points in four functionals and with spin–orbit coupling, in PySCF (21 atoms): 2,255 s on 16 vCPUs (AMD EPYC).", "ωB97X-D3(BJ) relaxations of a neutral species, with its vibrations, and its single points in four functionals and with spin–orbit coupling, and its ions at that structure, its Hartree–Fock orbitals and its dipole in small fields, in PySCF, 2 runs (2 to 5 atoms): 21 to 903 s each on 4 vCPUs (AMD EPYC).", "ωB97X-D3(BJ) relaxations of a cation, with its vibrations, and its single points in four functionals and with spin–orbit coupling, in PySCF, 2 runs (2 to 5 atoms): 26 to 600 s each on 4 vCPUs (AMD EPYC).", "ωB97X-D3(BJ) relaxations of an anion, with its vibrations, and its single points in four functionals and with spin–orbit coupling, in PySCF (5 atoms): 988 s on 4 vCPUs (AMD EPYC).", "ωB97X-D3(BJ) relaxations of a neutral species, with its vibrations, and its single points in four functionals and with spin–orbit coupling, and its ions at that structure, its Hartree–Fock orbitals and its dipole in small fields, in PySCF, 2 runs (16 to 19 atoms): 294 to 2,273 s each on 8 vCPUs (AMD EPYC).", "ωB97X-D3(BJ) relaxations of a cation, with its vibrations, and its single points in four functionals and with spin–orbit coupling, in PySCF, 2 runs (16 to 19 atoms): 214 to 1,686 s each on 8 vCPUs (AMD EPYC, Intel Xeon).", "ωB97X-D3(BJ) relaxations of an anion, in PySCF (16 atoms): 77 s on 8 vCPUs (AMD EPYC).", "search over shapes, conformers and spins, with the learned potential OrbMol-v2 (19 atoms): 101 s on 4 vCPUs (AMD EPYC).", "ωB97X-D3(BJ) relaxations of an anion, with its vibrations, and its single points in four functionals and with spin–orbit coupling, in PySCF (19 atoms): 2,764 s on 8 vCPUs (AMD EPYC).", "ωB97X-D3(BJ) relaxations of an anion, in PySCF (2 atoms): 14 s on 4 vCPUs (AMD EPYC)."]}